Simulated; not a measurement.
{"formula": "Y(SeO4)F", "space_group": "C2/m", "property": "phonon spectrum", "method": {"name": "harmonic phonons by finite displacements in r²SCAN", "program": "The DFT code for the forces and phonopy 4.13 for the interpolation, with our own scripts for the force constants and sums", "known_error": "In our tests of r²SCAN on insulators without moments, the highest optical frequency at Γ, without any longitudinal shift, was typically 1.3% from the measured one (91 crystals) and the entropy at 298 K 1.2% (62), with nine in ten within about 6 and 4%, but one soft polar mode was 30% too low."}, "notes": ["The force constants are from frozen waves at 6 distinct wavevectors, on a superlattice that is at least 11 Å across.", "The LO–TO splitting is from Born charges and ε∞ found by perturbation theory with r²SCAN.", "The optical frequencies at Γ are without the shift of the longitudinal modes.", "The sums over the modes are given whether or not the crystal survives to each temperature, and leave out anharmonicity and thermal expansion.", "An instability between the calculated wavevectors could be missed, as could a weak one to a uniform strain.", "The Debye temperature is that of a Debye spectrum with the same mean frequency, and can lie far from the usual one, which rests on the sound waves.", "The dispersion's lines are in the reciprocal axes of the conventional cell, and run from Γ up to the wave that doubles the primitive cell. A point with * is interpolated, which is least sure for the lowest branches, and can make a real mode imaginary. At ζ = 0 the longitudinal modes have their shift for that direction.", "Wavevectors q are in the reciprocal axes of the conventional cell.", "The remaining notes are on the crystal's structure and ground state.", "The gap in r²SCAN is typically 20 to 30% too narrow, by our tests."], "structure": {"cell": {"a": 9.065, "b": 7.114, "c": 6.657, "beta": 106.1}, "sites": [["Y", "4i", 0.2053, 0, 0.1199], ["Se", "4i", 0.35, 0, 0.7188], ["O", "4i", 0.2392, 0, 0.4824], ["O", "4i", 0.469, 0, 0.2686], ["O", "8j", 0.1922, 0.3228, 0.1438], ["F", "4i", 0.0226, 0, 0.8258]], "relaxed_in": "r²SCAN", "starting_structure": "a calculated one from the Alexandria database"}, "values": {"has_imaginary_modes": false, "highest_frequency_cm-1": 1021, "optical_frequencies_at_gamma_cm-1": [66, 72, 86, 109, 125, 140, 142, 160, 162, 165, 180, 184, 202, 206, 237, 257, 265, 306, 314, 329, 331, 336, 369, 379, 388, 401, 401, 408, 440, 485, 491, 795, 830, 858, 885, 928, 928, 942, 959], "highest_longitudinal_frequency_at_gamma_cm-1": 1021, "frequencies_at_zone_boundary_cm-1": {"q = (0, 0, 1/2)": [33, 62, 66, 70, 89, 108, 111, 130, 135, 140, 154, 155, 177, 183, 188, 198, 210, 234, 256, 262, 296, 326, 329, 337, 362, 369, 387, 390, 391, 409, 419, 439, 480, 523, 797, 829, 871, 883, 927, 937, 939, 1009], "q = (1, 0, 0)": [43, 51, 84, 94, 96, 100, 103, 131, 134, 152, 158, 164, 164, 175, 186, 200, 212, 251, 252, 265, 289, 316, 325, 336, 349, 370, 374, 391, 410, 413, 423, 446, 487, 487, 793, 838, 878, 887, 932, 938, 947, 983], "q = (1/2, 1/2, 0)": [65, 70, 75, 97, 107, 114, 122, 127, 130, 135, 155, 159, 175, 191, 196, 216, 224, 231, 234, 253, 301, 316, 330, 330, 357, 358, 380, 393, 406, 419, 435, 439, 481, 495, 838, 849, 870, 874, 931, 933, 942, 986], "q = (1, 0, 1/2)": [68, 87, 90, 92, 113, 115, 120, 129, 146, 149, 151, 156, 169, 175, 180, 192, 209, 250, 253, 266, 298, 303, 321, 344, 356, 368, 391, 396, 396, 411, 413, 444, 486, 489, 795, 835, 862, 893, 926, 937, 969, 977], "q = (1/2, 1/2, 1/2)": [75, 80, 92, 98, 108, 114, 123, 128, 132, 145, 154, 155, 182, 182, 199, 213, 222, 232, 235, 253, 296, 318, 329, 350, 354, 366, 381, 390, 401, 406, 433, 433, 489, 489, 829, 830, 866, 886, 928, 935, 965, 975]}, "dispersion_cm-1": {"(ζ, 0, 0)": {"ζ = 0": [0, 0, 0, 66, 72, 86, 109, 125, 140, 142, 160, 162, 165, 184, 202, 203, 220, 237, 257, 265, 306, 314, 329, 337, 347, 369, 379, 401, 401, 408, 440, 459, 485, 499, 795, 830, 867, 885, 928, 933, 942, 1012], "ζ = 1/2*": [36, 60, 61, 84, 105, 108, 111, 121, 121, 137, 148, 159, 164, 180, 187, 197, 216, 246, 254, 265, 296, 317, 324, 336, 357, 362, 377, 398, 406, 421, 431, 464, 476, 491, 794, 834, 872, 886, 930, 936, 943, 1000], "ζ = 1": [43, 51, 84, 94, 96, 100, 103, 131, 134, 152, 158, 164, 164, 175, 186, 200, 212, 251, 252, 265, 289, 316, 325, 336, 349, 370, 374, 391, 410, 413, 423, 446, 487, 487, 793, 838, 878, 887, 932, 938, 947, 983]}, "(0, ζ, 0)": {"ζ = 0": [0, 0, 0, 66, 73, 86, 109, 125, 142, 142, 160, 162, 165, 180, 202, 206, 221, 237, 257, 293, 306, 326, 329, 331, 337, 369, 388, 401, 401, 402, 408, 440, 485, 491, 830, 858, 885, 892, 928, 928, 942, 959], "ζ = 1/2*": [34, 51, 87, 89, 97, 108, 112, 138, 149, 152, 153, 159, 183, 192, 199, 209, 224, 229, 246, 253, 295, 318, 328, 337, 344, 369, 370, 398, 404, 413, 419, 444, 490, 492, 827, 867, 869, 887, 930, 933, 943, 969], "ζ = 1": [43, 51, 84, 94, 96, 100, 103, 131, 134, 152, 158, 164, 164, 175, 186, 200, 212, 251, 252, 265, 289, 316, 325, 336, 349, 370, 374, 391, 410, 413, 423, 446, 487, 487, 793, 838, 878, 887, 932, 938, 947, 983]}, "(0, 0, ζ)": {"ζ = 0": [0, 0, 0, 66, 72, 86, 109, 125, 140, 142, 160, 162, 178, 184, 198, 202, 212, 237, 257, 265, 306, 314, 331, 337, 369, 371, 379, 397, 401, 403, 408, 440, 485, 526, 795, 830, 869, 885, 928, 934, 942, 1010], "ζ = 1/4*": [23, 40, 66, 72, 75, 86, 115, 117, 137, 146, 157, 168, 169, 184, 186, 203, 216, 235, 257, 264, 299, 324, 328, 337, 367, 369, 381, 393, 397, 407, 414, 440, 483, 524, 796, 830, 870, 884, 928, 935, 940, 1010], "ζ = 1/2": [33, 62, 66, 70, 89, 108, 111, 130, 135, 140, 154, 155, 177, 183, 188, 198, 210, 234, 256, 262, 296, 326, 329, 337, 362, 369, 387, 390, 391, 409, 419, 439, 480, 523, 797, 829, 871, 883, 927, 937, 939, 1009]}}, "density_of_states": {"bin_width_cm-1": 100, "percent_of_modes": [11, 26, 13, 18, 13, 0, 0, 1, 9, 9, 0]}, "mean_frequency_cm-1": 374, "mean_frequency_by_element_cm-1": {"Y": 188, "Se": 351, "O": 448, "F": 283}, "debye_temperature_of_the_mean_frequency_K": 717, "widest_gap_cm-1": 267, "branch_groups": [{"branches": 32, "range_cm-1": [0, 465], "kinetic_energy_percent": {"O": 49, "Y": 19, "F": 18, "Se": 14}}, {"branches": 2, "range_cm-1": [476, 526], "kinetic_energy_percent": {"O": 72, "Se": 17}}, {"branches": 4, "range_cm-1": [793, 893], "kinetic_energy_percent": {"O": 87, "Se": 13}}, {"branches": 4, "range_cm-1": [926, 1021], "kinetic_energy_percent": {"O": 84, "Se": 15}}], "zero_point_energy_meV_per_atom": 69.5, "vibrational_free_energy_meV_per_atom": {"50 K": 69, "100 K": 67, "200 K": 56, "298 K": 38, "600 K": -55, "1000 K": -231}, "vibrational_entropy_J_per_K_mol_atoms": {"50 K": 1.8, "100 K": 6.2, "200 K": 14.7, "298 K": 21.6, "600 K": 36.2, "1000 K": 48.2}, "isochoric_heat_capacity_J_per_K_mol_atoms": {"50 K": 3.8, "100 K": 9.1, "200 K": 15.5, "298 K": 18.7, "600 K": 22.7, "1000 K": 24.1}, "isochoric_specific_heat_at_298_K_J_per_g_K": 0.523, "mean_on_site_force_constant_N_per_m": {"Y": 233, "Se": 979, "O": 278, "F": 111}, "rms_displacement_along_one_axis_at_298_K_Å": {"Y": 0.085, "Se": 0.083, "O": 0.124, "F": 0.137}, "rms_displacement_along_one_axis_at_0_K_Å": {"Y": 0.037, "Se": 0.035, "O": 0.065, "F": 0.068}, "rms_displacement_by_axis_at_298_K_Å": {"Y": {"a": 0.078, "b": 0.094, "c": 0.08}, "Se": {"a": 0.076, "b": 0.1, "c": 0.069}, "O": {"a": 0.113, "b": 0.147, "c": 0.103}, "F": {"a": 0.088, "b": 0.201, "c": 0.09}}}, "ground_state": {"method": "r²SCAN", "program": "dft", "energy_above_hull_meV_per_atom": 0, "magnetic_order": "none"}, "notes_on_the_results": {"notes": ["The zone's boundary is listed only where a wave doubles the cell. The softest mode there has 34% of its kinetic energy on Se, 31% on O and 30% on Y, and moves the atoms mostly along b. O moves furthest."]}, "run_times": {"this_property": ["r²SCAN single point, 27 runs (14 atoms, 4×4×4 k-mesh): 12 to 20 s each on 4 vCPUs (AMD EPYC), summing to 7.5 min.", "r²SCAN single point, 81 runs (28 atoms, 32 k-points): 8 to 18 s each on 16 vCPUs, summing to 16 min.", "r²SCAN DFPT permittivity and Born charges with their ground state (14 atoms, 48 k-points, further k-points of its own for the field's response): 19 s on 16 vCPUs (AMD EPYC).", "phonopy, phonon spectrum and thermal properties from given force constants (14 atoms): 4 s on 4 vCPUs (AMD EPYC).", "phonopy, phonon density of states from given force constants (14 atoms): 3 s on 4 vCPUs (AMD EPYC).", "phonopy, phonon dispersion from given force constants (14 atoms): 2 s on 4 vCPUs (AMD EPYC).", "Together these used 4.8 vCPU-hours."]}}